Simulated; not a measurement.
{"formula": "Sr3Ni2Ge3", "space_group": "Cmcm", "property": "optical response and colour of a metal", "method": {"name": "r²SCAN", "program": "dft", "known_error": "In our tests on 21 metals, its reflectance near 633 nm missed the measured one by 4 percentage points in the median, but by 19 to 28 in copper, TiN and AuAl₂, and in an earlier test by 38 in VN."}, "notes": ["The spectrum is that of independent particles, without local fields or spin–orbit coupling. The free electrons' damping isn't calculated, but taken as 0.1 eV. The transitions between bands are smeared by 0.1 eV, and their lifetimes, which would smooth peaks and dips, are left out.", "A reflectance is a flat surface's at normal incidence, and the colour is that of its mirror reflection in daylight. They and ε are means over polarisations. The film is free-standing and has that mean ε, and the sunlight is AM1.5G. The sphere is far smaller than the wavelength, and a value for a range is a mean over photon energy. The dip is the lowest clear local minimum from 390 to 750 nm, and its place is only rough.", "The lowest plasmon is taken as the first energy at which ε₁ rises through zero with an ε₂ under 2, or under 5 if that zero is sharp. The strongest peak of energy loss can lie far higher. Over 8 eV ε₁ often grazes zero, so the plasmon can be many eV wide, and another zero could have counted. Its energy hasn't been tested against measurement."], "structure": {"cell": {"a": 4.234, "b": 11.692, "c": 14.909}, "sites": [["Sr", "4c", 0, 0.1396, 0.25], ["Sr", "8f", 0, 0.4312, 0.1058], ["Ni", "8f", 0, 0.2724, 0.6017], ["Ge", "4c", 0, 0.8315, 0.25], ["Ge", "8f", 0, 0.1689, 0.0412]], "relaxed_in": "r²SCAN", "starting_structure": "a guess, made by putting other elements into a known structure and scaling its cell"}, "values": {"unscreened_plasma_energy_of_free_electrons_eV": 3.23, "least_unscreened_plasma_energy_over_polarisations_eV": 1.73, "polarisation_of_plasmon_and_onset": "along a", "lowest_plasmon_eV": 12.68, "interband_onset_eV": null, "reflectance_percent": {"450 nm": 39, "550 nm": 41, "633 nm": 48, "650 nm": 48}, "permittivity_at_633_nm": {"ε1": -1.6, "ε2": 11}, "dip_in_reflectance": {"wavelength_nm": 700, "reflectance_percent": 44}, "interband_ε2": {"0.5 eV": 48, "0.75 eV": 26, "1 eV": 17, "1.25 eV": 15, "1.5 eV": 13, "2 eV": 10, "3 eV": 8.1, "5 eV": 6.6}, "plasmonic_quality_−ε1/ε2_at_633_nm": 0.15, "colour_CIELAB": {"L*": 71, "a*": 4, "b*": 4, "C*": 6}, "sunlight_absorbed_by_an_opaque_piece_percent": 50, "daylight_through_a_10_nm_film_percent": 45, "width_of_hyperbolic_range_eV": 0.0, "absorption_of_a_small_sphere_in_water_um2_per_um3": {"400 to 700 nm": 24, "700 to 1350 nm": 9.0}, "mean_interband_ε2_from_800_to_2500_nm": 21}, "ground_state": {"method": "r²SCAN", "program": "dft", "energy_above_hull_meV_per_atom": 113, "magnetic_order": "none"}, "notes_on_the_results": {"notes": ["The free electrons' plasma energy is 3.23 eV (4.4 along a, 1.7 along b and 3.0 along c). The plasmon is given for light polarised along a, where the crystal conducts best. That polarisation's ε₁ first rises through zero at 3.66 eV, but with an ε₂ of 4.9 that is too damped to count as a plasmon. With such a loss a zero counts only if its width is under a fifth of its energy, and this one's width is 2.08 eV. The lowest zero that is sharp, or has little loss, is the plasmon at 12.68 eV.", "Up to 8 eV, the mean ε₂ of the transitions between bands has a local peak of 7.5 at 4.2 eV. For light polarised along a, the ε₂ of the transitions between bands is already over 1 at 0.3 eV, the lowest energy that is looked at, so no onset is given. A clear window, in which it stays under 1 just above the plasmon, is looked for only where the plasmon lies under 5 eV.", "At 633 nm, by axis, ε is −6.3 + 11i along a, 4.1 + 8.7i along b and −2.5 + 13i along c. Depending on the polarisation, it reflects 59% along a, 34% along b and 51% along c, a contrast of 25 points.", "The absorption of a small sphere of it in water has no strong, clear peak between 0.5 and 5 eV, but rises to 63 μm² per μm³ by 5 eV. The sphere's plasmon needs ε₁ near −3.5 and a small ε₂.", "From 0.88 eV to 3.66 eV, ε₁ is negative for one polarisation and positive for another, and that is the widest of several such stretches. But to count as hyperbolic it has to be larger in size than ε₂ in both, and no such range is 0.05 eV wide. Within that stretch it comes nearest at 2.05 eV, where ε is −5.0 + 8.8i along a, 4.4 + 7.7i along b and −3.3 + 12i along c."]}, "run_times": {"this_property": ["r²SCAN single point with independent-particle optics (16 atoms, 160 k-points, 40-point k-mesh for the optics, 266 bands, k·p interpolation between the k-points): 7.7 min on 4 vCPUs (Intel Xeon)."]}}